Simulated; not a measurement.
{"formula": "Co5Ni4Ir", "space_group": "P1", "property": "electric field gradients and quadrupole couplings", "method": {"name": "r²SCAN", "program": "our DFT code", "known_error": "These runs use our DFT code's usual PAW data, as the ground state did."}, "notes": ["The gradients are for atoms at rest. Vzz is the tensor's principal value of largest size. A coupling is the size of eQVzz/h, for the isotope's tabulated quadrupole moment Q (Stone, IAEA, INDC(NDS)-0833, 2021). A site's number counts its element's sites in the structure's order.", "Spin–orbit coupling is left out, which can move the gradients at and beside Ir. In our tests it moved some heavy elements' by next to nothing, and Bi's in Bi₂Se₃ by over half.", "The gradients are those of the magnetic state, whose order, uneven filling of the orbitals or slight distortion can give a site a gradient or an asymmetry that the structure's symmetry forbids. Where it makes a site's atoms differ, the largest is given. An NQR line leaves out the hyperfine field of that order, which would split it.", "The remaining notes are on the crystal's structure and ground state.", "r²SCAN puts the magnetic metals Cr, Fe and Co too low in energy beside many of their compounds, so one that has been made can seem unstable, most of all where that element is among its competing phases.", "The magnetic orders were compared without spin–orbit coupling, which is strong on Ir, and can change which is lowest.", "r²SCAN can give a metal moments that are too large, or that the real one lacks, and can choose the wrong order."], "values": {"sites": {"Co1": {"Vzz_1e21_V_per_m2": -2.0, "asymmetry": 0.07, "isotope": "59Co", "quadrupole_coupling_size_MHz": 20.3, "highest_NQR_line_MHz": 4.35}, "Co2": {"Vzz_1e21_V_per_m2": -3.27, "asymmetry": 0.47, "isotope": "59Co", "quadrupole_coupling_size_MHz": 33.2, "highest_NQR_line_MHz": 6.96}, "Co3": {"Vzz_1e21_V_per_m2": -2.1, "asymmetry": 0.3, "isotope": "59Co", "quadrupole_coupling_size_MHz": 21.3, "highest_NQR_line_MHz": 4.53}, "Co4": {"Vzz_1e21_V_per_m2": -2.31, "asymmetry": 0.38, "isotope": "59Co", "quadrupole_coupling_size_MHz": 23.4, "highest_NQR_line_MHz": 4.95}, "Co5": {"Vzz_1e21_V_per_m2": -2.58, "asymmetry": 0.56, "isotope": "59Co", "quadrupole_coupling_size_MHz": 26.2, "highest_NQR_line_MHz": 5.43}, "Ni1": {"Vzz_1e21_V_per_m2": -1.17, "asymmetry": 0.72, "isotope": "61Ni", "quadrupole_coupling_size_MHz": 4.59, "highest_NQR_line_MHz": 2.49}, "Ni2": {"Vzz_1e21_V_per_m2": 1.08, "asymmetry": 0.46, "isotope": "61Ni", "quadrupole_coupling_size_MHz": 4.25, "highest_NQR_line_MHz": 2.2}, "Ni3": {"Vzz_1e21_V_per_m2": -0.99, "asymmetry": 0.53, "isotope": "61Ni", "quadrupole_coupling_size_MHz": 3.86, "highest_NQR_line_MHz": 2.02}, "Ni4": {"Vzz_1e21_V_per_m2": 0.82, "asymmetry": 0.57, "isotope": "61Ni", "quadrupole_coupling_size_MHz": 3.21, "highest_NQR_line_MHz": 1.69}, "Ir": {"Vzz_1e21_V_per_m2": -4.84, "asymmetry": 0.48, "Vzz_axis": "at 19° to its shortest bond (to Co)", "isotope": "191Ir", "quadrupole_coupling_size_MHz": 95.6, "highest_NQR_line_MHz": 49.6}}}, "structure": {"cell": {"a": 4.311, "b": 4.767, "c": 6.483, "alpha": 108.95, "beta": 89.93, "gamma": 116.75}, "sites": [["Co", "1a", 0, 0, 0], ["Co", "1a", 0.0498, 0.7951, 0.2972], ["Co", "1a", 0.2621, 0.2064, 0.7098], ["Co", "1a", 0.5978, 0.198, 0.1972], ["Co", "1a", 0.6548, 0.0133, 0.5056], ["Ni", "1a", 0.4049, 0.8114, 0.8085], ["Ni", "1a", 0.4613, 0.6044, 0.0978], ["Ni", "1a", 0.8052, 0.617, 0.6108], ["Ni", "1a", 0.8587, 0.4033, 0.9025], ["Ir", "1a", 0.2049, 0.4087, 0.4053]], "relaxed_in": "r²SCAN", "starting_structure": "a calculated one from the Alexandria database"}, "ground_state": {"method": "r²SCAN", "program": "our DFT code", "energy_above_hull_meV_per_atom": 22, "magnetic_order": "ferromagnetic"}, "notes_on_the_results": {"notes": ["By Löwdin's projections in our DFT code, Ir's d orbitals hold 8.13 electrons, and dxy + dx²−y² − (dxz + dyz)/2 − dz² is −0.03, with z along the axis of Vzz. These counts move charge from anions to cations, so they compare only between sites with like neighbours, and to about 0.03 electron. A positive imbalance makes Vzz more positive, but uneven p orbitals, which aren't counted, often outweigh it.", "The gradient at Ir is less sure than the known error says.", "The gradient at Ni1, Ni2, Ni3 and Ni4 is less sure than the known error says. In our repeats of gradients over 0.3 × 10²¹ V/m² that passed our other checks, our DFT code's and VASP's sizes differed by over a quarter at 17 of 48 sites of Ni, against 4% of the sites of most other elements.", "At Co1, Co2, Co3, Co4, Co5, Ni1, Ni2, Ni3 and Ni4, a coarser mesh of k-points may change the gradient by up to a quarter, or by 0.04 × 10²¹ V/m² where it is small."]}, "run_times": {"this_property": ["Our DFT code, r²SCAN single point with electric field gradients (10 atoms, 3,740 k-points, spin-polarised): 7.3 min on 60 vCPUs (Intel Xeon).", "Our DFT code, r²SCAN single point with electric field gradients on a coarser k-mesh as a check (10 atoms, 1,792 k-points, spin-polarised): 4.8 min on 16 vCPUs (Intel Xeon).", "Our DFT code, r²SCAN single point (10 atoms, 880 k-points, spin-polarised): 4.5 min on 16 vCPUs (AMD EPYC).", "Together these used 9.8 vCPU-hours."]}}